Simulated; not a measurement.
{"formula": "CuCr4SnSe8", "space_group": "F-43m", "property": "magnetocrystalline anisotropy and orbital moments", "method": {"name": "r²SCAN with spin–orbit coupling, by second variation with a local stand-in for r²SCAN's exchange–correlation kernel in the spins' response", "program": "dft", "known_error": "We haven't tested its orbital moments against measurements."}, "notes": ["Orbital moments are means over a site's atoms, within atomic spheres, in second variation, and positive where parallel to the atom's spin.", "The finest k-mesh has 125 points, with 169 empty bands and a smearing of 0.1 eV.", "An element's sites are numbered as they come in the structure.", "The remaining notes are on the crystal's structure and ground state.", "Without a U, r²SCAN can turn an insulating sulfide or selenide with moments into a metal, as r²SCAN did GaV₄S₈ in our tests, though most such metals had no gap in HSE06 either.", "r²SCAN can give a metal moments that are too large, or that the real one lacks, and can choose the wrong order."], "structure": {"cell": {"a": 10.699}, "sites": [["Cu", "4a", 0, 0, 0], ["Cr", "16e", 0.6301, 0.6301, 0.6301], ["Sn", "4c", 0.25, 0.25, 0.25], ["Se", "16e", 0.3915, 0.3915, 0.3915], ["Se", "16e", 0.8669, 0.8669, 0.8669]], "relaxed_in": "r²SCAN", "starting_structure": "a calculated one, made by putting other elements into a structure from the Materials Project or the Crystallography Open Database and relaxing it with the learned potential PET-OMat"}, "values": {"anisotropy_constant_MJ_per_m3": null, "spin_magnetisation_T": 0.46, "orbital_moments_μB": {"spins along a": {"Cu": 0.007, "Cr": -0.005, "Se1": 0.002, "Se2": 0.004}}}, "ground_state": {"method": "r²SCAN", "program": "dft", "energy_above_hull_meV_per_atom": 19, "magnetic_order": "ferromagnetic"}, "notes_on_the_results": {"notes": ["Spin–orbit coupling is added to the collinear state by second variation. In r²SCAN the spin moments within atomic spheres are Cu −0.09, Cr 2.98, Se1 −0.09, Se2 −0.12 μB.", "The crystal and its order are cubic, so to second order in the coupling no direction is favoured. The fourth-order constant that is left isn't calculated. In a metal it is usually some hundredths of a MJ/m³, but can be much more where an atom has a large orbital moment."]}, "run_times": {"this_property": ["r²SCAN single point with force-theorem magnetic anisotropy (14 atoms, 5×5×5 k-mesh, spin-polarised): 2.9 min on 4 vCPUs (AMD EPYC)."]}}